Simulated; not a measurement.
{"formula": "NaGaOS", "space_group": "Pmc2_1", "property": "spin–orbit splittings at the band edges", "method": {"name": "r²SCAN with spin–orbit coupling", "program": "our DFT code", "known_error": "In our tests on 11 semiconductors with no atom heavier than tellurium, r²SCAN's split-off energies were typically 5% under the measured ones (in Carrier and Wei, arXiv:cond-mat/0403409), while its gaps are usually too narrow, and its spin splittings have had only one test against measurement (Sakano et al., arXiv:1205.3005)."}, "notes": ["The bands, and so the gap, were made self-consistent with spin–orbit coupling, with no atom moved.", "Coordinates of k are in the reciprocal axes of the conventional cell.", "The remaining notes are on the crystal's structure and ground state.", "The gap in r²SCAN is typically 20 to 30% too narrow, by our tests."], "structure": {"cell": {"a": 3.657, "b": 7.138, "c": 5.587}, "sites": [["Na", "2a", 0, 0.2047, 0], ["Ga", "2b", 0.5, 0.3802, 0.4172], ["O", "2b", 0.5, 0.3993, 0.0852], ["S", "2a", 0, 0.2003, 0.5093]], "relaxed_in": "r²SCAN", "starting_structure": "a calculated one from the Open Quantum Materials Database"}, "values": {"r²SCAN_gap_without_the_coupling_eV": 3.35, "r²SCAN_gap_with_the_coupling_eV": 3.35, "valence_top_at": "near k = (0.5, 0, 0.38)", "conduction_bottom_at": "Γ", "valence_spin_splitting_meV": 0, "conduction_spin_splitting_meV": 0, "conduction_spin_splitting_coefficient_α_eV_Å": "under 0.05"}, "ground_state": {"method": "r²SCAN", "program": "our DFT code", "energy_above_hull_meV_per_atom": 0, "magnetic_order": "none"}, "repeats": [{"of": "a study of the band edges with spin–orbit coupling", "report": ["VASP calculated the crystal again in r²SCAN with spin–orbit coupling, self-consistently and with no atom moved. VASP's levels were taken at the k-points of our DFT code's edges. The bands without the coupling are our DFT code's, and so is the finding of which levels have opposed spins.", "Band gap with the coupling: 3.34 eV, indirect, from a point near k = (0.5, 0, 0.38) to Γ. Here k is in the reciprocal axes of the conventional cell.", "Without the coupling, neither edge is a threefold level that lies clear of the other bands, so no split-off energy is given.", "Spins at the valence edge: the band's two branches lie within 1 meV of each other. The edge lies 0.141 Å⁻¹ from the zone-boundary point k = (0.5, 0, 0.5), where time reversal makes them meet, and 39 meV higher than the band there. That is more than the splitting, so the edge has been moved by something else, and no linear coefficient describes it.", "Spins at the conduction edge: the band's two branches lie within 1 meV of each other. Near Γ they have no splitting that is linear in k, or one with a coefficient under 0.05 eV Å. The fit gives about 0.011, which is too small for this tool to resolve."]}], "notes_on_the_results": {"notes": ["Without the coupling, neither edge is a threefold level that lies clear of the other bands, so no split-off energy is given.", "Spins at the valence edge: the band's two branches lie within 1 meV of each other. The edge lies 0.141 Å⁻¹ from the zone-boundary point k = (0.5, 0, 0.5), where time reversal makes them meet, and 39 meV higher than the band there. That is more than the splitting, so the edge has been moved by something else, and no linear coefficient describes it.", "Spins at the conduction edge: the band's two branches lie within 1 meV of each other. Near Γ they have no splitting that is linear in k, or one with a coefficient under 0.05 eV Å. The fit gives about 0.008, which is too small to be resolved here."]}, "run_times": {"this_property": ["Our DFT code, r²SCAN+SOC single point with band energies (8 atoms, 60 k-points, with a search for the band edges over many further k-points): 33 s on 16 vCPUs (Intel Xeon)."]}}